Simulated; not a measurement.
{"property": "adsorption energy", "adsorbate": "TaCl5", "adsorbate_name": "tantalum pentachloride", "adsorbate_formula": "Cl5Ta", "surface": "bare Pt(111)", "series": ["Adsorption of compounds of Ta on bare Pt(111), changing the ligands", "Adsorption of the compounds MCl5 on bare Pt(111), changing the central atom M", "Adsorption of TaCl5 on the close-packed faces of bare metals, changing the metal"], "definition": "The energy of the slab with one adsorbate, less those of the relaxed clean slab and the free adsorbate, so that a negative one means binding. It has no zero-point, thermal or spin–orbit term.", "method": "Plane-wave PAW DFT in our DFT code, with a dipole correction and Gaussian smearing of 0.2 eV, extrapolated to none. r²SCAN+rVV10 relaxed the slabs at a cutoff of 570 eV with a Γ-centred 3×3 mesh. rev-vdW-DF2 and vdW-DF2 each relaxed the lowest structure and its references again, with no search of its own (so a looser form may be lower in it) and with the slab scaled to its own lattice, at 510 eV (570 for vdW-DF2). VASP 6.6.1 repeated the main single points at 600 eV, from two starts of the spins and with a free moment. Its slabs had real-space projectors, and each of their starts began with a rough run in RPBE. The free adsorbate is in a box, at Γ with 0.01 eV of smearing. Our DFT code's cutoffs are the middle of a smooth edge, and its single points have its search for lower electronic states. The slab's runs have no spin.", "slab": "The slab was cut from the bulk crystal, with 4 atomic layers. The lowest 2 are held at the bulk's places. Its cell has 64 Pt, and one adsorbate on one side, which is 0.94 per nm².", "search": "The learned potential PET-MAD with D3 and another learned potential proposed poses from 208 starts and 48 further moves. DFT took a few steps in 10 trials, and went on to relax 4. The search was for the whole molecule, and didn't look for its reactions, whose products may lie much lower. Starts were put in contact, so a barrier may lie between the gas and a structure here.", "known_errors": "Against 16 measured energies of NH₃ and small organic molecules on Cu, Ag, Au and Pt, r²SCAN+rVV10 failed our check. It missed them by 0.22 eV on average (31% of their mean), always binding too strongly, and changes between like cases by 0.22 eV (42%). The other methods' errors in the energies were 11% in rev-vdW-DF2, 34% in vdW-DF2 and 55% in RPBE (4 cases). None of those adsorbates had Cl or Ta. Against the RPA on its own structures, on Cu, Ru, Mo and TiN, r²SCAN+rVV10 bound molecules more strongly by 0.42 eV on average (44%, in 38 cases), and atoms and radicals by 0.45 eV (12%, in 17). rev-vdW-DF2 did so by 21% and 13%. In 70 random cases, two searches that were at least as thorough as this one differed by over 0.05 eV in five (by up to 1.2 eV, or about 50%), and in a sixth only one of them found a minimum with the molecule whole. So a lower structure is missed in a few per cent or more. In 25 cases, 1.3 to 2 times the area moved the energy by 0.02 eV on average (1%), and 0.19 at most. On ten metallic faces two more held layers moved CO's and O's energies by 0.06 eV on average (2%), and by 0.13 at most.", "notes": ["The energies here count from the unsheared slab, with the crystal's own stacking."], "adsorption_energy_eV": {"r²SCAN+rVV10": -2.26, "rev-vdW-DF2": -1.81, "vdW-DF2": -0.62, "r²SCAN+rVV10 in VASP": -2.24}, "agreement": "The 3 functionals agree on the sign. They span 1.64 eV, or 73% of r²SCAN+rVV10's value.", "log10_of_the_desorption_rate_per_s": {"about": "Only an estimate, which takes the binding energy for the barrier. Its prefactor of 1e16 per second is assumed, and could be off by two or three powers of ten. Each 0.1 eV of error in the energy is about another, and r²SCAN+rVV10 mostly binds too strongly, so the true rate is probably higher, and may lie outside the range. A reaction may come first.", "150 °C": {"r²SCAN+rVV10": -11, "range_over_the_functionals": [-11, 9]}, "300 °C": {"r²SCAN+rVV10": -4, "range_over_the_functionals": [-4, 11]}}, "in_r²SCAN+rVV10": {"geometry": {"about": "A bond here is a distance within 0.4 Å of the sum of two covalent radii, or 0.3 Å with H.", "binding": "Its Ta is bonded to 3 Pt of the surface; 4 of its Cl are each bonded to 1 Pt of the surface.", "bonds_to_the_surface": {"adsorbate Ta (which had bonds to 5 Cl) to surface Pt": {"ang": [2.52, 2.86, 2.86], "bond_index_ICOBI": [0.78, 0.32, 0.32]}, "adsorbate Cl (which had bonds to 1 Ta) to surface Pt": {"ang": [2.4, 2.4, 2.46, 2.46], "bond_index_ICOBI": [0.31, 0.31, 0.23, 0.23]}}, "height_of_its_lowest_Ta_over_the_outermost_Pt_ang": 2.24, "its_most_changed_bonds_free_and_adsorbed_ang": {"Ta–Cl": [[2.267, 2.537], [2.319, 2.538], [2.267, 2.434], [2.319, 2.434]]}, "largest_move_in_the_slab_but_for_H_ang": {"Pt": 0.15}, "shortest_distance_to_its_periodic_images_ang": 6.74}, "parts_of_the_energy_eV": {"straining_the_slab": 0.29, "straining_the_adsorbate": 3.13, "joining_the_two_in_those_shapes": -5.68}, "rVV10's_term_within_the_whole_eV": -0.97, "bader_charges_e": {"net_on_the_adsorbate's_atoms": 0.01, "at_its_closest_bonds_before_and_after": {"adsorbate Ta (which had bonds to 5 Cl)": [2.56, 2.31], "adsorbate Cl (which had bonds to 1 Ta)": [-0.5, -0.44], "surface Pt": [-0.05, -0.26]}}, "dipole_of_the_free_adsorbate_debye": 0.01, "work_function_clean_and_covered_eV": [5.82, 5.81], "d_band_centre_of_the_clean_site_from_the_fermi_level_eV": {"Pt": -2.36}, "vibrations": {"about": "Harmonic and unscaled. The slab is fixed but for atoms bonded to the adsorbate (unless 6.5 or more times as heavy as their partner), so some modes are partly the slab's. The zero-point change is with all of it fixed. The adsorbed list has only modes with over 12% of their kinetic energy on the adsorbate. Modes against the surface are rough, and those under 100 cm⁻¹ aren't listed.", "free_per_cm": [406, 405, 405, 365, 332, 188, 187, 167, 141, 141], "adsorbed_per_cm": [359, 300, 274, 255, 255, 226, 219, 202, 175, 171, 162, 144, 126, 120, 119, 115, 110, 100], "change_of_zero_point_energy_on_adsorption_eV": 0.02}, "other_relaxed_structures": [{"binding": "Its Ta is bonded to 2 Pt of the surface; 4 of its Cl are each bonded to 1 Pt of the surface.", "closest_bonds": ["adsorbate Ta (which had bonds to 5 Cl) to surface Pt, 2.48 Å", "adsorbate Ta (which had bonds to 5 Cl) to surface Pt, 2.99 Å"], "energy_from_the_same_zero_eV": -2.19}, {"binding": "Its Ta is bonded to 1 Pt of the surface; 3 of its Cl are each bonded to 1 Pt of the surface.", "closest_bonds": ["adsorbate Ta (which had bonds to 5 Cl) to surface Pt, 2.47 Å", "adsorbate Cl (which had bonds to 1 Ta) to surface Pt, 2.39 Å"], "energy_from_the_same_zero_eV": -2.18}], "structure": {"about": "In Å, from the slab's nearest atom, with z along the outward normal.", "cell_ang": [[11.102, 0.0, 0.0], [-5.551, 9.615, 0.0], [0.0, 0.0, 28.0]], "adsorbate": ["Ta 2.80 -1.19 2.17", "Cl 4.38 -3.02 2.46", "Cl 2.80 -0.66 4.43", "Cl 0.62 0.10 2.31", "Cl 1.21 -3.02 2.46", "Cl 4.97 0.10 2.31"], "nearest_atoms_of_the_slab": ["Pt 0.00 0.00 0.00", "Pt 5.59 0.00 0.00", "Pt 4.21 -2.51 0.05", "Pt 1.39 -2.51 0.05", "Pt 2.80 -0.01 -0.06", "Pt -0.01 -4.89 -0.12", "Pt 5.60 -4.89 -0.12", "Pt 1.42 2.38 -0.12", "Pt 4.17 2.38 -0.12", "Pt 2.80 -4.93 -0.14", "Pt -1.40 -2.47 -0.10", "Pt 6.99 -2.47 -0.10", "Pt -1.38 2.36 -0.09", "Pt 6.97 2.36 -0.09"]}}, "as_the_other_functionals_relaxed_it": {"rev-vdW-DF2": {"lattice_longer_by_percent": 0.7, "bond_from_its_Ta_to_Pt_ang": 2.55}, "vdW-DF2": {"lattice_longer_by_percent": 4.9, "bond_from_its_Ta_to_Pt_ang": 2.63}}, "orbital_levels_from_the_vacuum_eV": {"about": "An empty level within 1.2 eV of the vacuum is left out.", "r²SCAN+rVV10": {"free_adsorbate": {"highest_filled": -8.12, "lowest_empty": -4.33}}}, "runs_below": "They are those on the slab with its adsorbate, and any that ran out of memory. The references' had like inputs, and are left out with their warnings. The first steps were stopped after six on purpose, which our DFT code can call a failure.", "run_times": ["relaxations with a learned potential, and not DFT (70 atoms): 17 s on one shared H100.", "search for poses with the learned potential PET-MAD-S 1.6.0 and D3 (70 atoms): 826 s on 16 vCPUs (AMD EPYC).", "r²SCAN+rVV10 first steps from several poses in our DFT code, 3 runs (70 atoms): 650 to 1,291 s each on 8 vCPUs (AMD EPYC).", "r²SCAN+rVV10 forces at displaced structures, for vibrations, in our DFT code (70 atoms): 8,787 s on 8 vCPUs (AMD EPYC).", "r²SCAN+rVV10 single point in our DFT code, 4 runs (70 atoms): 420 to 844 s each on 8 vCPUs (AMD EPYC).", "rev-vdW-DF2 relaxation in our DFT code (70 atoms): 208 s on 8 vCPUs (AMD EPYC).", "rev-vdW-DF2 single point in our DFT code (70 atoms): 110 s on 8 vCPUs (AMD EPYC).", "vdW-DF2 relaxation in our DFT code (70 atoms): 543 s on 8 vCPUs (AMD EPYC).", "vdW-DF2 single point in our DFT code (70 atoms): 203 s on 16 vCPUs (Intel Xeon)."]}